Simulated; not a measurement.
{"formula": "Sr2WO5", "space_group": "Pnma", "property": "phonon spectrum", "method": {"name": "harmonic phonons by finite displacements in r²SCAN", "program": "Our DFT code for the forces and phonopy 4.13 for the interpolation, with our own scripts for the force constants and sums", "known_error": "In our tests of r²SCAN, 11 of 136 crystals with a measured structure had an imaginary mode, and in 7 crystals whose lowest mode was at 20i to 73i cm⁻¹, VASP's lay within 9 cm⁻¹ of it."}, "notes": ["The force constants are from frozen waves at 8 distinct wavevectors, on a superlattice that is at least 11 Å across.", "The LO–TO splitting is from Born charges and ε∞ found by perturbation theory in our DFT code with r²SCAN.", "The optical frequencies at Γ are without the shift of the longitudinal modes.", "The zone's boundary is listed only where a wave doubles the cell.", "The dispersion's lines are in the reciprocal axes of the conventional cell, and run from Γ up to the wave that doubles the primitive cell. A point with * is interpolated, which is least sure for the lowest branches, and can make a real mode imaginary. At ζ = 0 the longitudinal modes have their shift for that direction. Only the lowest and the highest modes are listed, and … stands for the rest.", "A negative frequency is an imaginary one.", "Wavevectors q are in the reciprocal axes of the conventional cell.", "The values leave out spin–orbit coupling.", "The remaining notes are on the crystal's structure and ground state.", "A real form can lie above another if it is made at high pressure or temperature. DFT can also misrank two forms, as r²SCAN puts rutile above anatase, and hcp Co above bcc.", "In a wide-gap oxide of Ti, V, Nb, Ta, Mo or W, the gap in r²SCAN is typically 0 to 15% below the measured edge of absorption, by our tests."], "caution": "Some of these results are doubtful; see the notes after them.", "structure": {"cell": {"a": 7.21, "b": 5.548, "c": 10.946}, "sites": [["Sr", "4c", 0.021, 0.25, 0.2166], ["Sr", "4c", 0.3173, 0.25, 0.9149], ["W", "4c", 0.3124, 0.25, 0.5644], ["O", "4a", 0, 0, 0], ["O", "4c", 0.227, 0.25, 0.3955], ["O", "4c", 0.4594, 0.25, 0.7042], ["O", "8d", 0.1605, 0.002, 0.61]], "relaxed_in": "r²SCAN", "starting_structure": "a calculated one from the Materials Project"}, "values": {"has_imaginary_modes": true, "most_imaginary_frequency_cm-1": -89, "most_imaginary_at": "q = (1/2, 0, 1/2)", "highest_frequency_cm-1": 874, "optical_frequencies_at_gamma_cm-1": [-74, -44, 51, 64, 64, 66, 67, 69, 72, 73, 77, 78, 80, 81, 86, 91, 94, 96, 104, 116, 119, 125, 130, 131, 133, 133, 134, 142, 144, 146, 153, 154, 154, 155, 163, 167, 168, 168, 173, 181, 189, 194, 204, 206, 215, 240, 248, 276, 277, 283, 286, 287, 288, 319, 328, 328, 332, 336, 351, 355, 359, 367, 391, 409, 429, 433, 435, 442, 448, 452, 461, 471, 477, 556, 557, 559, 570, 575, 576, 621, 690, 695, 699, 701, 708, 708, 729, 734, 752, 845, 850, 868, 871], "highest_longitudinal_frequency_at_gamma_cm-1": 874, "frequencies_at_zone_boundary_cm-1": {"q = (1/2, 0, 1/2)": [-89, -89, 46, 46, 52, 52, 68, 68, 72, 72, 75, 75, 75, 75, 89, 89, 102, 102, 104, 104, 109, 109, 110, 110, 117, 117, 121, 121, 137, 137, 138, 138, 145, 145, 159, 159, 161, 161, 170, 170, 172, 172, 190, 190, 206, 206, 224, 224, 242, 242, 277, 277, 283, 283, 289, 289, 326, 326, 342, 342, 355, 355, 358, 358, 412, 412, 414, 414, 439, 439, 440, 440, 448, 448, 479, 479, 558, 558, 572, 572, 603, 603, 636, 636, 702, 702, 706, 706, 724, 724, 769, 769, 855, 855, 867, 867], "q = (1/2, 0, 0)": [-88, -88, 46, 46, 61, 61, 68, 68, 70, 70, 80, 80, 81, 81, 88, 88, 94, 94, 95, 95, 101, 101, 113, 113, 114, 114, 122, 122, 133, 133, 145, 145, 154, 154, 162, 162, 165, 165, 168, 168, 170, 170, 190, 190, 207, 207, 217, 217, 244, 244, 276, 276, 283, 283, 283, 283, 336, 336, 340, 340, 353, 353, 368, 368, 400, 400, 421, 421, 440, 440, 445, 445, 450, 450, 475, 475, 558, 558, 569, 569, 605, 605, 636, 636, 702, 702, 706, 706, 724, 724, 770, 770, 854, 854, 868, 868], "q = (0, 0, 1/2)": [-54, -54, 41, 41, 44, 44, 59, 59, 64, 64, 65, 65, 72, 72, 79, 79, 90, 90, 100, 100, 105, 105, 106, 106, 132, 132, 132, 132, 134, 134, 135, 135, 139, 139, 155, 155, 158, 158, 172, 172, 180, 180, 185, 185, 199, 199, 216, 216, 248, 248, 277, 277, 283, 283, 289, 289, 324, 324, 332, 332, 346, 346, 361, 361, 397, 397, 425, 425, 439, 439, 443, 443, 455, 455, 480, 480, 558, 558, 570, 570, 576, 576, 692, 692, 700, 700, 708, 708, 729, 729, 754, 754, 848, 848, 871, 871], "q = (0, 1/2, 0)": [54, 54, 59, 59, 66, 66, 70, 70, 79, 79, 89, 89, 91, 91, 93, 93, 96, 96, 99, 99, 106, 106, 119, 119, 124, 124, 125, 125, 139, 139, 140, 140, 152, 152, 163, 163, 171, 171, 191, 191, 204, 204, 218, 218, 242, 242, 245, 245, 259, 259, 286, 286, 299, 299, 300, 300, 338, 338, 340, 340, 374, 374, 383, 383, 385, 385, 385, 385, 428, 428, 435, 435, 464, 464, 471, 471, 557, 557, 569, 569, 584, 584, 620, 620, 680, 680, 713, 713, 765, 765, 794, 794, 849, 849, 851, 851], "q = (0, 1/2, 1/2)": [56, 56, 60, 60, 62, 62, 70, 70, 73, 73, 80, 80, 85, 85, 96, 96, 99, 99, 104, 104, 105, 105, 116, 116, 124, 124, 129, 129, 142, 142, 146, 146, 156, 156, 162, 162, 166, 166, 193, 193, 211, 211, 215, 215, 235, 235, 252, 252, 259, 259, 265, 265, 301, 301, 310, 310, 339, 339, 340, 340, 373, 373, 378, 378, 391, 391, 392, 392, 423, 423, 430, 430, 464, 464, 475, 475, 556, 556, 568, 568, 590, 590, 617, 617, 680, 680, 714, 714, 765, 765, 793, 793, 850, 850, 851, 851], "q = (1/2, 1/2, 0)": [66, 66, 66, 66, 70, 70, 70, 70, 83, 83, 83, 83, 94, 94, 94, 94, 103, 103, 103, 103, 118, 118, 118, 118, 124, 124, 124, 124, 141, 141, 141, 141, 163, 163, 163, 163, 174, 174, 174, 174, 221, 221, 221, 221, 239, 239, 239, 239, 251, 251, 251, 251, 304, 304, 304, 304, 326, 326, 326, 326, 385, 385, 385, 385, 394, 394, 394, 394, 429, 429, 429, 429, 463, 463, 463, 463, 553, 553, 553, 553, 603, 603, 603, 603, 702, 702, 702, 702, 777, 777, 777, 777, 850, 850, 850, 850], "q = (1/2, 1/2, 1/2)": [66, 66, 66, 66, 71, 71, 71, 71, 83, 83, 83, 83, 91, 91, 91, 91, 99, 99, 99, 99, 119, 119, 119, 119, 126, 126, 126, 126, 138, 138, 138, 138, 168, 168, 168, 168, 173, 173, 173, 173, 219, 219, 219, 219, 239, 239, 239, 239, 254, 254, 254, 254, 304, 304, 304, 304, 325, 325, 325, 325, 385, 385, 385, 385, 394, 394, 394, 394, 426, 426, 426, 426, 466, 466, 466, 466, 554, 554, 554, 554, 601, 601, 601, 601, 702, 702, 702, 702, 777, 777, 777, 777, 850, 850, 850, 850]}, "dispersion_cm-1": {"(ζ, 0, 0)": {"ζ = 0": [-74, -44, 0, 0, 0, 51, 64, 66, 67, 69, 72, 73, 77, 78, 80, 81, 86, "…", 786, 845, 850, 868, 874], "ζ = 1/4*": [-79, -68, 28, 34, 51, 61, 61, 64, 65, 68, 68, 78, 78, 81, 83, "…", 780, 850, 853, 867, 872], "ζ = 11/24*": [-88, -87, 43, 48, 58, 62, 68, 68, 70, 72, 77, 78, 82, 83, 87, "…", 772, 854, 855, 868, 869], "ζ = 1/2": [-88, -88, 46, 46, 61, 61, 68, 68, 70, 70, 80, 80, 81, 81, 88, 88, 94, 94, 95, 95, 101, 101, 113, 113, 114, 114, 122, 122, 133, 133, "…", 706, 706, 724, 724, 770, 770, 854, 854, 868, 868]}, "(0, ζ, 0)": {"ζ = 0": [-74, -22, 0, 0, 0, 51, 64, 64, 66, 69, 72, 73, 77, 78, 80, 81, 86, "…", 793, 845, 850, 868, 871], "ζ = 1/4*": [38, 40, 43, 45, 50, 62, 62, 63, 71, 74, 77, 78, 83, 88, 88, "…", 797, 846, 849, 861, 864], "ζ = 1/2": [54, 54, 59, 59, 66, 66, 70, 70, 79, 79, 89, 89, 91, 91, 93, 93, 96, 96, 99, 99, 106, 106, 119, 119, 124, 124, 125, 125, 139, 139, "…", 713, 713, 765, 765, 794, 794, 849, 849, 851, 851]}, "(0, 0, ζ)": {"ζ = 0": [-74, -44, 0, 0, 0, 51, 64, 64, 66, 67, 69, 72, 74, 77, 78, 80, 81, "…", 757, 845, 850, 871, 871], "ζ = 1/4*": [-69, -43, 23, 23, 40, 50, 60, 60, 62, 64, 65, 69, 74, 74, 76, 81, "…", 756, 846, 849, 871, 871], "ζ = 1/2": [-54, -54, 41, 41, 44, 44, 59, 59, 63, 63, 65, 65, 72, 72, 79, 79, 90, 90, 100, 100, 105, 105, 106, 106, 132, 132, 132, 132, 134, 134, "…", 708, 708, 729, 729, 754, 754, 848, 848, 871, 871]}}, "density_of_states": {"bin_width_cm-1": 50, "percent_of_modes": [2, 16, 15, 10, 7, 6, 7, 5, 7, 4, 0, 6, 2, 2, 4, 3, 1, 3], "percent_imaginary": 1.0}, "mean_frequency_cm-1": null, "zero_point_energy_meV_per_atom": null, "vibrational_entropy_J_per_K_mol_atoms": null, "isochoric_heat_capacity_J_per_K_mol_atoms": null}, "ground_state": {"method": "r²SCAN", "program": "our DFT code", "energy_above_hull_meV_per_atom": 13, "magnetic_order": "none"}, "notes_on_the_results": {"notes": ["There are imaginary modes at 4 of the 8 wavevectors that were calculated. The lowest calculated mode is 89i cm⁻¹ at q = (1/2, 0, 1/2). It has 98% of its kinetic energy on O. O moves furthest. So the crystal would distort at 0 K, unless zero-point motion prevents it. Heat can make such a structure stable, which harmonic phonons can't show.", "The sums over the modes don't count as values, since they need every mode to be real. With every imaginary mode, which is 1.0% of all, taken as a real one of the same size, the sums over the zone give a mean frequency of 315 cm⁻¹, a zero-point energy of 58.6 meV per atom, and at 298 K an entropy of 25.2 and a heat capacity of 19.9 J/(K·mol of atoms). The lowest gap in the spectrum runs from 484 to 549 cm⁻¹.", "The remaining notes are on the crystal's structure and ground state.", "The crystal lies 13 meV per atom above another structure of this formula, one from our own calculations in space group C2/m."]}, "run_times": {"this_property": ["Our DFT code, r²SCAN single point (32 atoms, 32 k-points): 23 s on 4 vCPUs (AMD EPYC).", "Our DFT code, r²SCAN single point, 130 runs: from 12 s (32 atoms, 32 k-points) to 35 s (64 atoms, 16 k-points) on 16 vCPUs (AMD EPYC), summing to 53 min.", "Our DFT code, r²SCAN DFPT permittivity and Born charges with their ground state (32 atoms, 24 k-points, further k-points of its own for the field's response): 28 s on 16 vCPUs (AMD EPYC).", "phonopy, phonon spectrum and thermal properties from given force constants (32 atoms): 7 s on 4 vCPUs (AMD EPYC).", "phonopy, phonon density of states from given force constants (32 atoms): 2 s on 4 vCPUs (AMD EPYC).", "phonopy, phonon dispersion from given force constants (32 atoms): 2 s on 4 vCPUs (AMD EPYC).", "Together these used 14 vCPU-hours."]}}